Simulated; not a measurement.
{"molecule": "LaH(NHMe)2", "what": "How hydridobis(methylamido)lanthanum ionises, takes up an electron and breaks into ions, in the gas", "formula": "C2H9LaN2", "ligands": {"NHMe": "methylamido"}, "about": "Each species is calculated as one molecule in vacuum, in its lowest form found. Molecules are chosen to fill series, and some have never been made.", "series": ["The ions of MH(NHMe)2, in the gas", "The ions of LaHX2, in the gas", "The ions of LaH₃₋ₙ(NHMe)ₙ, in the gas", "Ions by the loss of H from MH(NHMe)2, in the gas", "Ions by the loss of H from LaHX2, in the gas", "Ions by the loss of NHMe from MH(NHMe)2, in the gas", "Ions by the loss of X from LaHX2, in the gas"], "method": {"program": "PySCF 2.15.1, with density fitting. Our own code converges most of its orbitals, by direct minimisation, moves the atoms, and does some of its sums in a faster order.", "structures": "Relaxed in ωB97X-D3(BJ) and def2-TZVP (def2-SVP on C and H past 12 atoms), with core potentials beyond Kr, and with diffuse s and p functions for an anion. Differences of its forces gave the harmonic vibrations. Hirshfeld's charges and spins rest on spherical, spin-restricted Hartree–Fock atoms in their ground configurations, with fractional fillings.", "search": "A neutral's shapes, conformers and spins were searched with the learned potential OrbMol-v2, and then with DFT. Each ion was relaxed in its likely spins, first in def2-SVP, from the neutral's structure, from forms that the potential proposed and, with up to 8 atoms, from stretched and bent ones. It's the lowest form that any start reached, even if its bonds changed. Other isomers weren't searched for, and may lie lower.", "energies": "Differences of single points on those structures, with all electrons and scalar relativity (X2C), in x2c-TZVPPall with diffuse s, p and d functions (on H, x2c-TZVPall with a diffuse s). Each electronic state is the lowest found in ωB97X-D3(BJ), and the other methods start from it. Open shells are unrestricted, and so is a singlet where that was found to lower it. The main method is ωB97M-V, whose VV10 term is added after convergence, and B2GP-PLYP is a double hybrid. Each species has the spin that is lowest in ωB97M-V, unless all three other functionals put another lower. PBE0, and r²SCAN more so, tend to spread a hole or an extra electron too widely, which makes such ions too stable. An anion counts only if it holds its electron, in ωB97M-V and at its own structure, since the energy of one that doesn't depends on the basis.", "CCSD(T)": "On BHandHLYP's determinant of the same state, in x2c-QZVPPall with diffuse s to f functions (on H, x2c-TZVPPall with diffuse s and p). The empty orbitals are cut to the natural ones with fillings over about 10⁻⁴, and MP2 adds the rest. The valence is correlated, with the outer core of groups 1 to 12 and the filled d shell of groups 13 and 14. It isn't extrapolated to a complete basis.", "shared_terms": "Every method's value includes the same spin–orbit shift, from two-component X2C with Boettger's screening, in a split-valence basis, with 30% exact and 70% non-collinear Slater exchange, whose spin part is scaled where a transition metal's spin would otherwise change. In tests that scaling itself lowered a state by up to 0.14 eV (2% of an ionisation energy), and which states had it isn't recorded. The shift can also miss much of a degenerate level's lowering, which matters most in small radicals of heavy metals. Adiabatic values and thresholds are for 0 K, with the same unscaled zero-point energies. Vertical ones have none. An affinity is positive where the anion lies below the neutral.", "neutrals_whose_search_was_refined_in_PBE0-D3(BJ)_in_dft": ["LaH(NHMe)2", "La(NHMe)2", "NHMe"]}, "checks_against_measurements": ["On 24 measured vertical ionisation energies of transition metals' compounds (d⁰ and d¹⁰ halides and oxides, metallocenes and two carbonyls), ωB97M-V is off by a mean of 0.22 eV (2.3%), which passes the limit of 5% that was set beforehand, as do its trends. It had no case like this one, so this counts as unchecked.", "On 23 measured adiabatic ionisation energies of transition metals' compounds (small oxides, carbonyls, Cp compounds and three monofluorides), ωB97M-V is off by a mean of 0.22 eV (2.9%), which passes the limit of 5% that was set beforehand, as do its trends. It had no case like this one, so this counts as unchecked.", "On 36 measured adiabatic electron affinities of transition metals' compounds (mostly oxides and carbonyls, with only two halides), ωB97M-V is off by a mean of 0.20 eV (9.8%), which passes the limit of 12% that was set beforehand, as do its trends. It had no case like this one, so this counts as unchecked.", "On 14 measured vertical detachment energies (two thirds of them of metal halides' closed-shell anions), ωB97M-V is off by a mean of 0.13 eV (2.7%), but that is too few to judge. It gave no value for 1 more. Its mean signed error is -2.0%, and its largest is 0.22 eV. Its differences between related molecules are 17% off, and 5 of the 5 that are clearly not zero have the right sign. The other methods' mean errors are PBE0-D3(BJ) 11.1% on 14, r²SCAN-D4 15.0% on 14, B2GP-PLYP-D3(BJ) 5.4% on 14, CCSD(T) 1.2% on 14.", "On 16 measured thresholds of dissociative ionisation (of halomethanes, three hydrides and three carbonyls), ωB97M-V is off by a mean of 0.25 eV (2.1%), which passes the limit of 3% that was set beforehand, as do its trends. It had no case like this one, so this counts as unchecked.", "Vertical affinities and the other thresholds have no check of their own."], "check_of_the_search": "120 of these molecules, of up to 25 atoms, were drawn at random and calculated again from other starts, with twice the search. Of 63 main-group ones, 59 kept their ionisation energies and adiabatic affinity within 0.05 eV (about 0.5% of an ionisation energy), and in 1 a value changed by over 0.2 eV or only one search found the ion. Of 57 with a transition metal, 54 kept their ionisation energies and adiabatic affinity within 0.05 eV (about 0.5% of an ionisation energy), and in none a value changed by over 0.2 eV or only one search found the ion.", "check_in_a_second_code": "Psi4 1.11 repeated ωB97M-V's single points for 56 small molecules drawn at random, from its own first guess and with no search for the electronic state. Of 99 adiabatic ionisation energies and affinities, 88 agree within 0.02 eV (about 0.2% of an ionisation energy, or 1% of an affinity), and 9 differ by over 0.1 eV. In 8 of those Psi4's total energies are the higher, as they would be if it stopped in a higher state. The median difference is 0.3 meV. ", "ionisation": {"vertical_ionisation_energy": {"eV": {"ωB97M-V": 8.09, "PBE0-D3(BJ)": 7.6, "r²SCAN-D4": 7.31, "B2GP-PLYP-D3(BJ)": 8.05, "CCSD(T)": 8.08}, "agreement": "They agree on its sign, and span 0.78 eV (10% of ωB97M-V's).", "of_which_eV": {"spin–orbit": 0.0}}, "adiabatic_ionisation_energy": {"the_ion_is": "rearranged", "eV": {"ωB97M-V": 6.02, "PBE0-D3(BJ)": 5.86, "r²SCAN-D4": 5.85, "B2GP-PLYP-D3(BJ)": 5.87, "CCSD(T)": 5.95}, "agreement": "They agree on its sign, and span 0.17 eV (3% of ωB97M-V's).", "of_which_eV": {"zero-point": 0.25, "spin–orbit": -0.01}}, "the_ion's_relaxation_from_the_neutral's_structure_in_ωB97M-V_eV": -2.31, "the_orbital_that_is_emptied_in_ωB97M-V": {"percent_on": {"N 2p": 79, "H 1s": 10, "La 5d": 7}, "rms_radius_Å": 1.7, "without_that_electron_it_is_a": "doublet"}, "notes": ["LaH(NHMe)2⁺ has 1 new N–H contact at a bonding distance (1.02 Å).", "A spectrum is unlikely to show the adiabatic value, since that form is so unlike the neutral, and a barrier may lie between them.", "In the search's def2-SVP, the lowest form with the neutral's bonds is a doublet 1.4 eV higher, which may not be a minimum."]}, "attachment": {"vertical_electron_affinity": {"eV": {"ωB97M-V": 0.08, "PBE0-D3(BJ)": 0.27, "r²SCAN-D4": 0.32, "B2GP-PLYP-D3(BJ)": 0.2, "CCSD(T)": 0.23}, "agreement": "They agree on its sign, and span 0.24 eV (300% of ωB97M-V's).", "of_which_eV": {"spin–orbit": 0.0}}, "adiabatic_electron_affinity": {"eV": {"ωB97M-V": 0.25, "PBE0-D3(BJ)": 0.4, "r²SCAN-D4": 0.43, "B2GP-PLYP-D3(BJ)": 0.37, "CCSD(T)": 0.42}, "agreement": "They agree on its sign, and span 0.18 eV (72% of ωB97M-V's).", "of_which_eV": {"zero-point": 0.06, "spin–orbit": 0.02}}, "anion's_vertical_detachment_energy": {"eV": {"ωB97M-V": 0.36, "PBE0-D3(BJ)": 0.51, "r²SCAN-D4": 0.5, "B2GP-PLYP-D3(BJ)": 0.45, "CCSD(T)": 0.51}, "agreement": "They agree on its sign, and span 0.15 eV (42% of ωB97M-V's).", "of_which_eV": {"spin–orbit": 0.0}}, "the_ion's_relaxation_from_the_neutral's_structure_in_ωB97M-V_eV": -0.1, "the_extra_electron's_orbital_in_the_relaxed_anion_in_ωB97M-V": {"percent_on": {"La 6s": 38, "La 5d": 22, "beyond the free atoms' filled and partly filled shells": 36}, "rms_radius_Å": 3.4, "without_that_electron_it_is_a": "singlet"}}, "breaking": {"a_threshold_is": "The least energy that an electron has to bring, for two parts at rest in their lowest forms. An ion can appear later than that, since no barrier or rate of breaking is calculated, and attachment happens only at the molecule's resonances, which aren't calculated either. A negative threshold means that the step gives out energy. To break a bond into neutrals or an ion pair, an electron usually has to excite the molecule first, which can take several eV more than the energy given. Only the breaks that are listed were calculated, and another, such as one within a ligand or the loss of H2 or HX, may need less.", "breaks": [{"parts": [{"species": "La(NHMe)2", "name": "bis(methylamido)lanthanum", "spins": {"La(NHMe)2": "doublet", "La(NHMe)2⁺": "singlet", "La(NHMe)2⁻": "singlet"}, "in_ωB97M-V_eV": {"adiabatic ionisation energy, to La(NHMe)2⁺ (rearranged)": 4.56, "adiabatic electron affinity": 0.64}, "notes": ["La(NHMe)2⁺ has 1 new La–H contact at a bonding distance (2.69 Å)."]}, {"species": "H", "name": "hydrogen atom", "spins": {"H": "doublet", "H⁺": "singlet", "H⁻": "singlet"}, "in_ωB97M-V_eV": {"adiabatic ionisation energy": 13.45, "adiabatic electron affinity": 0.76}}], "thresholds": [{"bond dissociation energy at 0 K": "LaH(NHMe)2 → La(NHMe)2 + H", "eV": {"ωB97M-V": 3.02, "PBE0-D3(BJ)": 2.76, "r²SCAN-D4": 2.82, "B2GP-PLYP-D3(BJ)": 2.79, "CCSD(T)": 2.85}, "agreement": "They agree on its sign, and span 0.26 eV (9% of ωB97M-V's).", "of_which_eV": {"zero-point": -0.14, "spin–orbit": -0.01}}, {"dissociative ionisation": "e⁻ + LaH(NHMe)2 → La(NHMe)2⁺ (rearranged) + H + 2 e⁻", "eV": {"ωB97M-V": 7.58, "PBE0-D3(BJ)": 7.43, "r²SCAN-D4": 7.44, "B2GP-PLYP-D3(BJ)": 7.46, "CCSD(T)": 7.54}, "agreement": "They agree on its sign, and span 0.15 eV (2% of ωB97M-V's).", "of_which_eV": {"zero-point": -0.09, "spin–orbit": -0.02}, "dissociation_energy_of_LaH(NHMe)2⁺_into_these_in_ωB97M-V_eV": 1.56}, {"dissociative ionisation": "e⁻ + LaH(NHMe)2 → La(NHMe)2 + H⁺ + 2 e⁻", "eV": {"ωB97M-V": 16.47, "PBE0-D3(BJ)": 16.4, "r²SCAN-D4": 16.43, "B2GP-PLYP-D3(BJ)": 16.36, "CCSD(T)": 16.45}, "agreement": "They agree on its sign, and span 0.11 eV (1% of ωB97M-V's).", "of_which_eV": {"zero-point": -0.14, "spin–orbit": -0.01}, "dissociation_energy_of_LaH(NHMe)2⁺_into_these_in_ωB97M-V_eV": 10.45}, {"dissociative attachment": "e⁻ + LaH(NHMe)2 → La(NHMe)2⁻ + H", "eV": {"ωB97M-V": 2.38, "PBE0-D3(BJ)": 2.2, "r²SCAN-D4": 2.26, "B2GP-PLYP-D3(BJ)": 2.16, "CCSD(T)": 2.06}, "agreement": "They agree on its sign, and span 0.32 eV (13% of ωB97M-V's).", "of_which_eV": {"zero-point": -0.18, "spin–orbit": -0.02}, "dissociation_energy_of_LaH(NHMe)2⁻_into_these_in_ωB97M-V_eV": 2.63}, {"dissociative attachment": "e⁻ + LaH(NHMe)2 → La(NHMe)2 + H⁻", "eV": {"ωB97M-V": 2.25, "PBE0-D3(BJ)": 2.18, "r²SCAN-D4": 2.15, "B2GP-PLYP-D3(BJ)": 2.28, "CCSD(T)": 2.13}, "agreement": "They agree on its sign, and span 0.15 eV (7% of ωB97M-V's).", "of_which_eV": {"zero-point": -0.14, "spin–orbit": -0.01}, "dissociation_energy_of_LaH(NHMe)2⁻_into_these_in_ωB97M-V_eV": 2.51}, {"ion pair": "e⁻ + LaH(NHMe)2 → La(NHMe)2⁺ (rearranged) + H⁻ + e⁻", "eV": {"ωB97M-V": 6.82, "PBE0-D3(BJ)": 6.85, "r²SCAN-D4": 6.76, "B2GP-PLYP-D3(BJ)": 6.95, "CCSD(T)": 6.81}, "agreement": "They agree on its sign, and span 0.19 eV (3% of ωB97M-V's).", "of_which_eV": {"zero-point": -0.09, "spin–orbit": -0.02}}]}, {"parts": [{"species": "LaH(NHMe)", "name": "hydrido(methylamido)lanthanum", "spins": {"LaH(NHMe)": "doublet"}, "notes": ["Its ions weren't calculated here."]}, {"species": "NHMe", "name": "methylaminyl radical", "spins": {"NHMe": "doublet", "NHMe⁺": "singlet", "NHMe⁻": "singlet"}, "in_ωB97M-V_eV": {"adiabatic ionisation energy, to NHMe⁺ (rearranged)": 5.94, "adiabatic electron affinity": 0.39}, "notes": ["NHMe⁺ has 1 stretched or broken C–H bond (2.00 Å) and 1 new N–H contact at a bonding distance (1.02 Å).", "In the search's def2-SVP, the lowest form with the neutral's bonds is a triplet 3.9 eV higher, which may not be a minimum."]}], "thresholds": [{"bond dissociation energy at 0 K": "LaH(NHMe)2 → LaH(NHMe) + NHMe", "eV": {"ωB97M-V": 3.85, "PBE0-D3(BJ)": 3.63, "r²SCAN-D4": 3.55, "B2GP-PLYP-D3(BJ)": 3.76, "CCSD(T)": 3.79}, "agreement": "They agree on its sign, and span 0.30 eV (8% of ωB97M-V's).", "of_which_eV": {"zero-point": -0.12, "spin–orbit": -0.02}}, {"dissociative ionisation": "e⁻ + LaH(NHMe)2 → LaH(NHMe) + NHMe⁺ (rearranged) + 2 e⁻", "eV": {"ωB97M-V": 9.79, "PBE0-D3(BJ)": 9.72, "r²SCAN-D4": 9.74, "B2GP-PLYP-D3(BJ)": 9.72, "CCSD(T)": 9.75}, "agreement": "They agree on its sign, and span 0.07 eV (1% of ωB97M-V's).", "of_which_eV": {"zero-point": 0.03, "spin–orbit": -0.02}, "dissociation_energy_of_LaH(NHMe)2⁺_into_these_in_ωB97M-V_eV": 3.77}, {"dissociative attachment": "e⁻ + LaH(NHMe)2 → LaH(NHMe) + NHMe⁻", "eV": {"ωB97M-V": 3.46, "PBE0-D3(BJ)": 3.36, "r²SCAN-D4": 3.3, "B2GP-PLYP-D3(BJ)": 3.4, "CCSD(T)": 3.36}, "agreement": "They agree on its sign, and span 0.16 eV (5% of ωB97M-V's).", "of_which_eV": {"zero-point": -0.17, "spin–orbit": -0.02}, "dissociation_energy_of_LaH(NHMe)2⁻_into_these_in_ωB97M-V_eV": 3.71}]}], "notes": ["Some or all of the channels that give an ion of LaH(NHMe) are missing here, and they may need much less than those given."]}, "structures": [{"species": "LaH(NHMe)2", "spin": "singlet", "in_ωB97X-D3(BJ)": {"parts": [{"part": "La", "count": 1, "Hirshfeld_charge_e": 0.85}, {"part": "H", "count": 1, "distances_Å": {"La–H": 2.194}, "Hirshfeld_charge_e": -0.31}, {"part": "NHMe", "count": 2, "distances_Å": {"La–N": 2.281}, "Hirshfeld_charge_e": -0.27}], "angles_degrees": {"H–La–N": [118], "N–La–N": [125]}, "zero_point_energy_eV": 3.0, "atoms_Å": "La 0.000 0.000 0.000; H -0.959 1.453 1.335; C -1.797 0.878 -2.369; N -0.728 -0.089 -2.160; H -2.764 0.422 -2.656; H -1.560 1.654 -3.123; H -1.996 1.431 -1.423; H -0.526 -0.596 -3.012; C 1.869 -0.972 2.275; N 1.659 -1.300 0.872; H 2.881 -0.581 2.499; H 1.164 -0.167 2.584; H 1.680 -1.815 2.967; H 2.289 -2.034 0.573"}}, {"species": "LaH(NHMe)2⁺", "spin": "doublet", "⟨S²⟩_in_ωB97M-V": 0.75, "starts_relaxed": {"by the learned potential": 26, "by DFT": 4}, "in_ωB97X-D3(BJ)": {"parts": [{"part": "La", "count": 1, "Hirshfeld_charge_e": 0.77, "Hirshfeld_spin": 0.94}, {"part": "H", "count": 1, "distances_Å": {"La–H": 3.231}, "Hirshfeld_charge_e": 0.16, "Hirshfeld_spin": 0.0}, {"part": "NHMe", "count": 1, "distances_Å": {"La–N": 2.607}, "Hirshfeld_charge_e": 0.2, "Hirshfeld_spin": 0.04}, {"part": "NHMe", "count": 1, "distances_Å": {"La–N": 2.19}, "Hirshfeld_charge_e": -0.13, "Hirshfeld_spin": 0.01}], "angles_degrees": {"H–La–N": [16, 118], "N–La–N": [113]}, "zero_point_energy_eV": 3.251, "atoms_Å": "La 0.000 0.000 0.000; H -2.391 2.135 -0.410; C -2.966 0.165 -0.139; N -2.161 1.222 -0.794; H -2.710 -0.816 -0.578; H -4.052 0.303 -0.242; H -2.731 0.139 0.940; H -2.374 1.269 -1.787; C 0.869 -2.350 1.510; N -0.435 -1.818 1.139; H 1.083 -3.344 1.083; H 1.683 -1.687 1.113; H 1.042 -2.385 2.599; H -1.190 -2.395 1.484"}}, {"species": "LaH(NHMe)2⁻", "spin": "doublet", "⟨S²⟩_in_ωB97M-V": 0.75, "starts_relaxed": {"by the learned potential": 26, "by DFT": 3}, "in_ωB97X-D3(BJ)": {"parts": [{"part": "La", "count": 1, "Hirshfeld_charge_e": 0.09, "Hirshfeld_spin": 0.93}, {"part": "H", "count": 1, "distances_Å": {"La–H": 2.241}, "Hirshfeld_charge_e": -0.33, "Hirshfeld_spin": 0.01}, {"part": "NHMe", "count": 2, "distances_Å": {"La–N": 2.323}, "Hirshfeld_charge_e": -0.38, "Hirshfeld_spin": 0.03}], "angles_degrees": {"H–La–N": [109, 113], "N–La–N": [108]}, "zero_point_energy_eV": 2.944, "atoms_Å": "La 0.000 0.000 0.000; H -0.521 -0.949 1.963; C 1.126 2.474 1.645; N 1.414 1.801 0.392; H 0.284 1.963 2.159; H 1.963 2.455 2.376; H 0.812 3.533 1.534; H 2.168 2.261 -0.101; C 1.981 -0.797 -2.350; N 1.071 -1.471 -1.443; H 1.950 0.298 -2.166; H 3.048 -1.085 -2.226; H 1.733 -0.923 -3.425; H 1.058 -2.467 -1.617"}}], "run_times": ["ωB97X-D3(BJ) relaxations of a neutral species, with its vibrations, and its single points in four functionals and with spin–orbit coupling, and its ions at that structure, its Hartree–Fock orbitals and its dipole in small fields, in PySCF, 2 runs (13 to 14 atoms): 559 to 649 s each on 8 vCPUs (AMD EPYC).", "CCSD(T) in a quadruple-zeta basis, in PySCF, 12 runs (13 to 14 atoms): 345 to 6,924 s each on 16 vCPUs (AMD EPYC, Intel Xeon).", "search over the ions' shapes, conformers and spins, with the learned potential OrbMol-v2, 3 runs (6 to 14 atoms): 38 to 65 s each on 4 vCPUs (AMD EPYC).", "ωB97X-D3(BJ) relaxations of a cation, with its vibrations, and its single points in four functionals and with spin–orbit coupling, in PySCF, 2 runs (13 to 14 atoms): 528 to 606 s each on 8 vCPUs (AMD EPYC).", "ωB97X-D3(BJ) relaxations of an anion, with its vibrations, and its single points in four functionals and with spin–orbit coupling, in PySCF, 2 runs (13 to 14 atoms): 707 to 1,008 s each on 8 vCPUs (AMD EPYC).", "ωB97X-D3(BJ) relaxations of a neutral species, with its vibrations, and its single points in four functionals and with spin–orbit coupling, and its ions at that structure, its Hartree–Fock orbitals and its dipole in small fields, in PySCF, 2 runs (1 to 6 atoms): 6 to 126 s each on 4 vCPUs (AMD EPYC).", "CCSD(T) in a quadruple-zeta basis, in PySCF, 6 runs (1 to 6 atoms): 4 to 38 s each on 4 vCPUs (AMD EPYC).", "ωB97X-D3(BJ) relaxations of a cation, with its vibrations, and its single points in four functionals and with spin–orbit coupling, in PySCF, 2 runs (1 to 6 atoms): 4 to 101 s each on 4 vCPUs (AMD EPYC).", "ωB97X-D3(BJ) relaxations of an anion, with its vibrations, and its single points in four functionals and with spin–orbit coupling, in PySCF, 2 runs (1 to 6 atoms): 4 to 78 s each on 4 vCPUs (AMD EPYC).", "search over shapes, conformers and spins, with the learned potential OrbMol-v2 (8 atoms): 23 s on 4 vCPUs (AMD EPYC).", "ωB97X-D3(BJ) relaxations of a neutral species, with its vibrations, and its single points in four functionals and with spin–orbit coupling, in PySCF (8 atoms): 528 s on 4 vCPUs (AMD EPYC).", "CCSD(T) in a quadruple-zeta basis, in PySCF (8 atoms): 297 s on 8 vCPUs (AMD EPYC)."]}